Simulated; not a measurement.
{"formula": "Sn2P3O10", "space_group": "P2_1/m", "property": "orbital make-up of the electronic states", "method": {"name": "r²SCAN, with Löwdin's projections of the states", "program": "our DFT code", "known_error": "In our tests on 61 crystals, our DFT code and VASP agreed within 0.05 eV on a centre and 1 point on a share nine times in ten, but another choice of orbitals often changes a share by 10 to 60% of itself, and typically moves a centre by 0.1 eV, or by 0.3 for an early metal's d and 0.7 for a metal's p."}, "notes": ["Our DFT code projects the states on free atoms' orbitals, made orthogonal by Löwdin's method, and our own script averages over energy, so counts and shares are approximate.", "A shell's centre is the mean energy of the middle 80% of its filled states, over all its element's atoms, and its marks are the means around their 10% and 90% points. Its count includes its share of the bonds, so a formally empty shell has one too.", "Energies are from the Fermi level, and states are counted down to −12 eV, or −17 for Sn 5s. A shell may have gaps between its marks, so its centre is a mean and needn't be a level. Weight in a distant band can pull a mark far out, and the centre too.", "Densities of states are of both spins, and are converged to about 5%, except beside narrow peaks and in dips. Those at the Fermi level are averaged over about 0.1 eV, so beside a steep edge they take in its tail.", "The rest of the states lies in shells that aren't named, such as most elements' outer s, or in no orbital, as between the atoms.", "These states are calculated without spin–orbit coupling, which would split Sn 5p."], "caution": "Some of these results are doubtful; see the notes after them.", "values": {"filled_shells": {"Sn 5s": {"electrons_per_atom": 1.4, "centre_eV": -5.32, "lower_mark_eV": -10.3, "upper_mark_eV": -0.2}, "Sn 5p": {"electrons_per_atom": 1.1, "centre_eV": -5.76, "lower_mark_eV": -9.0, "upper_mark_eV": -1.6}, "P 3p": {"electrons_per_atom": 1.0, "centre_eV": -7.41, "lower_mark_eV": -10.4, "upper_mark_eV": -4.4}, "O 2p": {"electrons_per_atom": 4.9, "centre_eV": -5.12, "lower_mark_eV": -8.9, "upper_mark_eV": -2.9}}, "states_at_the_fermi_level_per_eV_per_atom": 0.12, "mean_states_per_eV_per_atom_in_ranges_from_the_fermi_level": {"−1.5 to 0 eV": 0.063, "−0.3 to 0 eV": 0.14, "0 to 0.3 eV": 0.15, "0 to 1.5 eV": 0.044}, "shares_at_the_fermi_level_percent": {"Sn 5s": 53, "O 2p": 29, "Sn 5p": 8, "P 3p": 3, "the rest": 7}, "states_at_the_fermi_level_per_eV_per_atom_of_its_element": {"Sn 5s": 0.49, "Sn 5p": 0.078, "P 3p": 0.016, "O 2p": 0.054}}, "structure": {"cell": {"a": 5.062, "b": 9.355, "c": 9.284, "beta": 102.98}, "sites": [["Sn", "4f", 0.0477, 0.0401, 0.3451], ["P", "2e", 0.2522, 0.25, 0.8571], ["P", "2e", 0.4509, 0.25, 0.187], ["P", "2e", 0.5017, 0.25, 0.5941], ["O", "2e", 0.2176, 0.25, 0.491], ["O", "2e", 0.4498, 0.25, 0.0147], ["O", "2e", 0.4752, 0.25, 0.7629], ["O", "2e", 0.7552, 0.25, 0.2592], ["O", "4f", 0.0923, 0.1133, 0.8339], ["O", "4f", 0.3085, 0.1139, 0.217], ["O", "4f", 0.3545, 0.6139, 0.4267]], "relaxed_in": "r²SCAN", "starting_structure": "a calculated one from the Materials Project"}, "ground_state": {"method": "r²SCAN", "program": "our DFT code", "energy_above_hull_meV_per_atom": 103, "magnetic_order": "none"}, "notes_on_the_results": {"notes": ["What a shell has below the lowest energy that is counted, as in the 2s bands of N, O and F, is left out, so its count can be short. That limit may run through a band here, so the marks and centres of P 3p may depend on it.", "Within 1.5 eV of the Fermi level the density of states, per eV and atom and averaged over about 0.1 eV, is highest (0.18) at +0.30 eV. It stays above half of that from −0.42 to +0.42 eV. Within 1.5 eV of the Fermi level it is lowest (0.000) at the upper end of that range.", "The remaining notes are on the crystal's structure and ground state.", "Learned potentials relaxed some other structures of this formula and put them higher, and DFT didn't calculate them, so one may still be lower.", "The ground state's Fermi level lies about 0.6 eV above a gap of about 0.4 eV, with 2 electrons between them for every 30 atoms, and about 0.4 eV below a gap of about 2.6 eV, with 2 holes between them for every 30 atoms."]}, "run_times": {"this_property": ["Our DFT code, r²SCAN single point with density of states (30 atoms, 112 k-points, 728-point k-mesh for the density of states): 60 s on 16 vCPUs (AMD EPYC)."]}}